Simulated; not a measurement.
{"formula": "SrSe", "space_group": "Fm-3m", "property": "the elastic constants, and the bulk, shear and Young's moduli", "method": {"name": "small strains, starting from the crystal as relaxed in OFR2", "program": "VASP 6.6.1", "run_in": "OFR2", "as_run": ["VASP strained the relaxed crystal, in OFR2."], "in_general": "The cell is strained slightly along each independent direction, its atoms are relaxed, and the elastic constants are read from the stresses, in the ground state's own method and magnetic order. The moduli are Hill's means for a dense polycrystal at 0 K. They say how a perfect crystal gives at first, and nothing of when it yields or breaks. Our DFT code, VASP or ABINIT gives the forces and stresses, and our own scripts fit the constants to them. Outside our DFT code they also relax the atoms, and they correct VASP's stress for its cutoff."}, "notes": ["VASP strained the relaxed crystal, in OFR2."], "values": {"bulk_modulus_in_GPa": 48, "shear_modulus_in_GPa": 30, "Young's_modulus_in_GPa": 75}, "structure": {"cell": {"a": 6.205}, "sites": [["Sr", "4a", 0, 0, 0], ["Se", "4b", 0.5, 0.5, 0.5]], "relaxed_in": "OFR2", "starting_structure": "a measured one from the Crystallography Open Database"}, "notes_on_the_results": {"notes": ["Elastic constants in GPa (atoms relaxed under strains of about 1%): C₁₁ = 110, C₁₂ = 16.4, C₄₄ = 22.7.", "A polycrystal, by Hill's mean: bulk modulus 47.7 GPa, shear modulus 30.5 GPa, Young's modulus 75.3 GPa, Poisson's ratio 0.24."]}, "run_times": {"this_calculation": ["The learned potential PET-OMat, finite-difference Hessian to precondition DFT's relaxation, 2 runs (2 atoms): 1 s each on 4 vCPUs (Intel Xeon).", "VASP, OFR2 relaxation in a fixed cell for the elastic constants, 2 runs (2 atoms, 7×7×7 k-mesh, 1 step): 2.3 to 9.0 min each on 4 vCPUs (AMD EPYC).", "Together these used 45 vCPU-minutes."]}}